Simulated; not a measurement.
{"material": "amorphous SiO₂/largely crystalline HfO₂ with an oxide layer of 75% Na and 25% Li", "family": "dipole layers between amorphous silica and largely crystalline hafnia", "design": {"dopant": "Li", "codopant": "Na", "share": 75}, "added_cations_1e14_per_cm2": {"Li": 1.81, "Na": 5.44}, "method": "Learned potentials made this structure. NEP89 quenched the two films, and PET-MAD relaxed them, and then, with every mass set to 25 u, melted the middle of the stack at 5000 K, held it at 3200 K for 4.5 ps, cooled it to 1400 K in 9 ps and then to 100 K, and relaxed it. r²SCAN at 500 eV (PAW, Γ point, dipole correction) then relaxed it for up to 12 steps, towards 0.12 eV/Å. Atoms tagged 0 stayed where the potentials put them, and those tagged 2 moved as one body. The undoped stacks' and crystalline oxides' values were calculated beforehand in the DFT code, with the same PAW files. A threshold shift is the vacuum step of a blank, which is the same stack with a layer of HfO₂, less this stack's.", "check_against_measurements": "This method missed its check: for six elements, differences between mean shifts were 0.32 V off, where 0.25 was allowed and predicting no change gives 0.44. That supports a large change's direction, and not its size. The other quantities are unchecked. No measured shift was compared for Li. No measured shift was compared for Na.", "limits": "There is no silicon channel, gate metal or fixed charge, and the layer was put at the interface by hand. The potentials have no explicit long-range electrostatics. PET-MAD's energies favour large dipoles more than r²SCAN's do, so it probably exaggerates differences between layers. The slab's free faces can set its gap. The melt's height is fixed by an assumed volume for each oxide, which the added thickness mostly repeats.", "note": "This is one small glass. Its step scatters from glass to glass by 0.6 to 1.2 V, depending on the layer, so only the mean of many is a prediction. A state's shares are as the DFT code divides it among the atoms, and another division would give other shares.", "zero_of_the_shifts": "The blank only adds HfO₂ to HfO₂, which should shift nothing, yet its vacuum step lies 0.26 ± 0.05 V from that of the stack with no layer, for an unknown cause. So the zero of these shifts is unsure by about that much, and those from the blank were mostly more negative than the measured ones.", "threshold_shift_of_all_cells_V": {"mean": -1.454, "standard_error": 0.088, "cells": 125, "mean_from_the_stack_with_no_layer": -1.189}, "r2SCAN": {"vacuum_step_hafnia_less_silica_eV": -1.099, "slab_gap_eV": 3.823, "highest_filled_state_shares": {"O": 0.93, "Si": 0.05, "Hf": 0.0, "Na": 0.01, "Li": 0.02}, "lowest_empty_state_shares": {"O": 0.39, "Si": 0.0, "Hf": 0.61, "Na": 0.0, "Li": 0.0}, "threshold_shift_V": -0.421, "largest_force_left_eV_per_angstrom": 0.108, "dopants": {"Li": {"effective_coordination_number": 3.06, "oxygen_bond_angstrom": 1.905, "share_of_its_oxygens_on_Si": 0.71, "share_of_its_oxygens_on_Hf": 0.43}, "Na": {"effective_coordination_number": 4.27, "oxygen_bond_angstrom": 2.422, "share_of_its_oxygens_on_Si": 0.57, "share_of_its_oxygens_on_Hf": 0.57}}, "Si_O_Si_bridges": 43, "oxygens_on_one_Si": 10, "O_O_bonds": 0}, "structure_from_the_learned_potentials": {"cell_angstrom": [10.5, 10.5, 28.0], "elements": "O Si O Si O O O Si O O Si Si O O Si Si O Si O Si O O O O O O Si O O Si Si O Si O O O O O O O O O Si O Si Si Si Si O O O O O O O O Si Si O O O O Si Si O O Si O O O O Si O O Hf O Hf O O O O O O O Hf Hf O Hf O O O O O O O O O O O Hf O Hf O O O Hf Hf O Hf O Hf O O O O Hf O O O O O Hf Hf Hf O Hf O Hf O O O O O Hf Hf O Hf Hf Hf O Hf O Hf O Na O Na O Li Na O O Na Na Na Li", "tags": "100110101110011100010110001110011100100000011001011110001000101100111110121121111111111222122111222222212111222122212121222111112221211222211122111111111111", "positions_angstrom": [[8.876, 1.361, 11.541], [8.084, 5.656, 6.687], [2.458, 1.23, 7.883], [0.169, 2.716, 13.611], [3.998, 6.134, 10.02], [4.621, 7.228, 5.592], [2.398, 3.1, 9.94], [8.967, 0.831, 7.271], [4.596, 9.478, 12.668], [5.974, 7.782, 10.24], [2.398, 3.102, 11.577], [7.81, 8.662, 6.889], [7.625, 8.585, 8.522], [8.709, 4.153, 10.163], [3.038, 6.185, 11.327], [6.639, 9.143, 9.674], [8.011, 5.58, 8.316], [2.859, 3.557, 5.854], [8.404, 7.239, 6.36], [6.733, 6.624, 11.106], [5.014, 1.647, 7.33], [0.672, 9.422, 14.967], [9.243, 3.491, 13.695], [6.356, 9.006, 6.257], [0.539, 3.223, 8.052], [4.599, 8.04, 8.055], [7.134, 3.65, 10.531], [7.004, 4.754, 14.12], [6.306, 5.094, 10.688], [5.016, 5.669, 6.006], [3.93, 6.607, 8.482], [7.218, 9.916, 10.983], [1.231, 7.393, 9.317], [2.843, 4.677, 11.898], [9.648, 1.973, 6.323], [4.716, 5.544, 7.584], [1.154, 0.788, 10.445], [10.43, 6.488, 9.039], [6.643, 5.344, 5.922], [5.637, 10.237, 8.845], [2.336, 6.854, 8.24], [2.965, 3.714, 7.466], [6.07, 1.26, 8.477], [6.992, 3.144, 12.063], [4.894, 7.979, 13.09], [10.417, 3.417, 6.533], [4.815, 8.59, 6.526], [9.81, 10.25, 14.481], [9.85, 0.458, 8.566], [9.716, 9.433, 10.75], [8.917, 9.723, 13.196], [0.846, 2.99, 12.132], [1.724, 7.006, 10.834], [3.967, 4.629, 5.259], [7.546, 1.38, 7.83], [0.984, 8.976, 9.131], [8.72, 10.318, 11.671], [3.644, 0.997, 6.741], [3.87, 9.921, 6.311], [9.304, 4.615, 6.302], [3.437, 2.102, 12.247], [1.226, 3.705, 5.55], [9.008, 5.746, 9.58], [7.612, 3.319, 13.593], [8.76, 9.914, 6.484], [3.258, 1.998, 5.494], [0.208, 10.249, 9.754], [6.32, 7.107, 12.626], [6.282, 2.492, 9.648], [8.337, 6.673, 10.755], [0.025, 1.143, 13.952], [2.073, 2.758, 8.418], [2.687, 7.759, 17.274], [3.002, 9.065, 20.919], [6.589, 6.437, 15.213], [7.837, 7.927, 19.012], [1.25, 7.951, 21.205], [1.16, 5.812, 18.956], [1.281, 10.362, 18.701], [3.272, 2.293, 16.99], [10.136, 8.37, 17.398], [8.783, 2.758, 19.025], [2.978, 4.761, 17.062], [1.234, 3.342, 14.671], [3.019, 1.028, 18.547], [3.024, 6.167, 18.541], [4.696, 2.384, 19.128], [10.0, 0.038, 22.307], [8.249, 4.135, 22.733], [4.748, 4.135, 22.741], [6.109, 5.094, 16.697], [8.252, 1.329, 22.682], [1.252, 9.389, 22.731], [4.654, 7.664, 19.042], [8.2, 5.336, 18.556], [10.33, 4.379, 17.008], [9.999, 9.065, 20.918], [8.249, 9.387, 22.733], [4.75, 6.578, 22.684], [3.001, 5.285, 22.309], [9.997, 1.288, 20.723], [3.002, 0.034, 22.31], [1.247, 6.579, 22.676], [0.427, 1.5, 16.809], [1.246, 1.331, 22.68], [10.065, 1.196, 18.588], [9.979, 4.709, 18.935], [6.364, 2.323, 17.2], [6.5, 0.036, 22.31], [3.002, 3.815, 20.919], [8.248, 2.7, 21.207], [6.318, 10.07, 16.99], [6.496, 3.816, 20.92], [3.002, 1.288, 20.727], [4.75, 9.386, 22.737], [1.444, 3.244, 16.629], [6.495, 6.539, 20.728], [3.17, 10.23, 16.798], [6.498, 9.067, 20.917], [1.19, 2.674, 19.046], [10.0, 6.537, 20.723], [8.249, 7.95, 21.207], [6.498, 5.284, 22.311], [1.307, 9.259, 16.908], [8.265, 7.316, 15.615], [8.161, 8.798, 17.16], [8.768, 10.28, 15.717], [4.639, 8.921, 17.407], [1.253, 4.137, 22.733], [3.001, 6.538, 20.726], [4.753, 1.329, 22.686], [4.798, 5.082, 18.935], [8.251, 6.576, 22.677], [4.794, 3.658, 17.493], [6.5, 6.332, 18.605], [10.001, 3.813, 20.918], [4.75, 7.948, 21.208], [1.252, 2.699, 21.206], [10.001, 5.285, 22.306], [6.214, 7.587, 17.009], [6.439, 0.928, 18.558], [5.065, 7.708, 14.693], [4.749, 2.698, 21.21], [6.498, 1.29, 20.726], [5.997, 0.87, 12.57], [7.001, 2.083, 14.361], [3.26, 0.085, 10.819], [8.352, 0.125, 18.469], [7.115, 0.875, 15.685], [4.835, 3.91, 12.976], [4.664, 10.342, 18.882], [3.723, 6.961, 12.548], [2.64, 0.272, 13.891], [8.063, 3.671, 16.647], [10.269, 6.452, 15.952], [10.254, 2.202, 10.727]]}, "structure_after_r2SCAN": {"cell_angstrom": [10.5, 10.5, 28.0], "elements": "O Si O Si O O O Si O O Si Si O O Si Si O Si O Si O O O O O O Si O O Si Si O Si O O O O O O O O O Si O Si Si Si Si O O O O O O O O Si Si O O O O Si Si O O Si O O O O Si O O Hf O Hf O O O O O O O Hf Hf O Hf O O O O O O O O O O O Hf O Hf O O O Hf Hf O Hf O Hf O O O O Hf O O O O O Hf Hf Hf O Hf O Hf O O O O O Hf Hf O Hf Hf Hf O Hf O Hf O Na O Na O Li Na O O Na Na Na Li", "tags": "100110101110011100010110001110011100100000011001011110001000101100111110121121111111111222122111222222212111222122212121222111112221211222211122111111111111", "positions_angstrom": [[8.874, 1.428, 11.376], [8.084, 5.656, 6.687], [2.458, 1.23, 7.883], [0.122, 2.782, 13.463], [4.002, 6.16, 10.029], [4.621, 7.228, 5.592], [2.438, 3.157, 9.919], [8.967, 0.831, 7.271], [4.66, 9.542, 12.61], [5.982, 7.794, 10.269], [2.366, 3.165, 11.549], [7.81, 8.662, 6.889], [7.625, 8.585, 8.522], [8.709, 4.165, 10.153], [3.018, 6.231, 11.315], [6.628, 9.149, 9.66], [8.011, 5.58, 8.316], [2.859, 3.557, 5.854], [8.404, 7.239, 6.36], [6.73, 6.629, 11.123], [5.014, 1.647, 7.33], [0.653, 9.462, 14.749], [9.221, 3.596, 13.535], [6.356, 9.006, 6.257], [0.539, 3.223, 8.052], [4.599, 8.04, 8.055], [7.135, 3.644, 10.49], [6.931, 4.732, 13.921], [6.31, 5.095, 10.717], [5.016, 5.669, 6.006], [3.93, 6.607, 8.482], [7.233, 9.948, 10.928], [1.228, 7.403, 9.305], [2.811, 4.735, 11.895], [9.648, 1.973, 6.323], [4.716, 5.544, 7.584], [1.182, 0.856, 10.374], [10.43, 6.488, 9.039], [6.643, 5.344, 5.922], [5.637, 10.237, 8.845], [2.336, 6.854, 8.24], [2.965, 3.714, 7.466], [6.07, 1.26, 8.477], [6.956, 3.063, 11.984], [4.841, 8.053, 13.077], [10.417, 3.417, 6.533], [4.815, 8.59, 6.526], [9.794, 10.317, 14.361], [9.85, 0.458, 8.566], [9.766, 9.48, 10.764], [8.817, 9.841, 13.124], [0.786, 3.068, 11.987], [1.701, 7.031, 10.827], [3.967, 4.629, 5.259], [7.546, 1.38, 7.83], [0.984, 8.976, 9.131], [8.717, 10.386, 11.584], [3.644, 0.997, 6.741], [3.87, 9.921, 6.311], [9.304, 4.615, 6.302], [3.368, 2.183, 12.293], [1.226, 3.705, 5.55], [9.006, 5.761, 9.581], [7.609, 3.315, 13.483], [8.76, 9.914, 6.484], [3.258, 1.998, 5.494], [0.242, 10.274, 9.736], [6.26, 7.105, 12.657], [6.267, 2.532, 9.591], [8.333, 6.678, 10.77], [-0.035, 1.217, 13.807], [2.073, 2.758, 8.418], [2.659, 7.653, 16.982], [2.927, 8.962, 20.636], [6.54, 6.425, 14.984], [7.827, 7.819, 18.782], [1.175, 7.848, 20.922], [1.114, 5.813, 18.697], [1.201, 10.285, 18.36], [3.202, 2.205, 16.676], [10.112, 8.175, 17.111], [8.713, 2.68, 18.745], [2.936, 4.688, 16.837], [1.205, 3.39, 14.508], [2.966, 0.919, 18.236], [2.989, 6.099, 18.289], [4.593, 2.268, 18.847], [9.926, -0.065, 22.025], [8.174, 4.033, 22.451], [4.673, 4.032, 22.458], [6.012, 5.029, 16.44], [8.177, 1.227, 22.4], [1.178, 9.287, 22.449], [4.606, 7.571, 18.729], [8.113, 5.232, 18.324], [10.258, 4.4, 16.787], [9.925, 8.963, 20.636], [8.174, 9.285, 22.451], [4.675, 6.475, 22.401], [2.927, 5.182, 22.027], [9.922, 1.185, 20.44], [2.927, -0.068, 22.028], [1.172, 6.476, 22.394], [0.318, 1.545, 16.544], [1.171, 1.228, 22.397], [9.962, 1.138, 18.292], [9.923, 4.714, 18.709], [6.296, 2.231, 16.973], [6.426, -0.067, 22.027], [2.928, 3.713, 20.636], [8.174, 2.597, 20.925], [6.285, 9.977, 16.704], [6.421, 3.714, 20.637], [2.927, 1.186, 20.445], [4.676, 9.284, 22.454], [1.365, 3.254, 16.47], [6.42, 6.436, 20.445], [3.111, 10.134, 16.462], [6.423, 8.964, 20.635], [1.12, 2.626, 18.768], [9.925, 6.435, 20.441], [8.174, 7.848, 20.925], [6.424, 5.182, 22.029], [1.26, 9.108, 16.651], [8.223, 7.274, 15.31], [8.146, 8.693, 16.954], [8.814, 10.28, 15.645], [4.605, 8.803, 17.026], [1.178, 4.035, 22.451], [2.927, 6.436, 20.443], [4.679, 1.226, 22.403], [4.746, 4.967, 18.704], [8.177, 6.474, 22.395], [4.733, 3.575, 17.239], [6.428, 6.224, 18.358], [9.926, 3.711, 20.636], [4.675, 7.846, 20.926], [1.177, 2.597, 20.923], [9.926, 5.182, 22.024], [6.261, 7.505, 16.796], [6.347, 0.809, 18.294], [4.97, 7.815, 14.691], [4.674, 2.596, 20.928], [6.424, 1.188, 20.443], [6.062, 0.843, 12.57], [7.122, 2.063, 14.293], [3.153, 0.12, 11.158], [8.272, 0.019, 18.259], [7.166, 0.819, 15.56], [4.886, 3.98, 12.74], [4.579, 10.22, 18.547], [3.682, 7.038, 12.531], [2.671, 0.77, 14.32], [7.999, 3.607, 16.511], [10.211, 6.326, 15.508], [10.222, 2.291, 10.547]]}, "run_times": ["melt and quench of 2 cells with the learned potential PET-MAD, 64 runs (156 atoms): 2,071 to 7,393 s each on 4 vCPUs (AMD EPYC, Intel Xeon).", "r²SCAN relaxation, 126 runs (156 atoms): 105 to 1,042 s each on 16 vCPUs (AMD EPYC, Intel Xeon).", "HSE06 single point, 4 runs (156 atoms): 309 to 415 s each on 16 vCPUs (AMD EPYC)."]}